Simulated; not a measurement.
{"formula": "C10H7N3O", "space_group": "P-1", "property": "orbital make-up of the electronic states", "method": {"name": "r²SCAN+rVV10, with Löwdin's projections of the states", "program": "our DFT code", "known_error": "In our tests on 61 crystals, our DFT code and VASP agreed within 0.05 eV on a centre and 1 point on a share nine times in ten, but another choice of orbitals often changes a share by 10 to 60% of itself, and typically moves a centre by 0.1 eV, or by 0.3 for an early metal's d and 0.7 for a metal's p."}, "notes": ["Our DFT code projects the states on free atoms' orbitals, made orthogonal by Löwdin's method, and our own script averages over energy, so counts and shares are approximate.", "A shell's centre is the mean energy of the middle 80% of its filled states, over all its element's atoms, and its marks are the means around their 10% and 90% points. Its count includes its share of the bonds, so a formally empty shell has one too.", "Energies are from the valence-band top, and states are counted down to −12 eV. A shell may have gaps between its marks, so its centre is a mean and needn't be a level. Weight in a distant band can pull a mark far out, and the centre too.", "The shares of the highest filled and the lowest empty state are means over any states that are degenerate with them. Those within 0.3 eV can differ, since a flatter band nearby can outweigh that state.", "The rest of the states lies in shells that aren't named, such as most elements' outer s, or in no orbital, as between the atoms.", "The remaining notes are on the crystal's structure and ground state.", "In a crystal of molecules, the gap in r²SCAN+rVV10 was typically 35 to 45% narrower than by G₀W₀ in our tests."], "caution": "Some of these results are doubtful; see the notes after them.", "values": {"filled_shells": {"C 2p": {"electrons_per_atom": 2.6, "centre_eV": -5.46, "lower_mark_eV": -10.2, "upper_mark_eV": -1.5}, "H 1s": {"electrons_per_atom": 0.6, "centre_eV": -6.8, "lower_mark_eV": -10.5, "upper_mark_eV": -3.7}, "O 2p": {"electrons_per_atom": 3.9, "centre_eV": -6.2, "lower_mark_eV": -9.6, "upper_mark_eV": -3.1}, "N 2p": {"electrons_per_atom": 3.7, "centre_eV": -4.98, "lower_mark_eV": -9.3, "upper_mark_eV": -1.9}}, "shares_within_0.3_eV_of_the_valence_band_top_percent": {"C 2p": 62, "N 2p": 36, "the rest": 1}, "shares_within_0.3_eV_of_the_conduction_band_bottom_percent": {"C 2p": 68, "N 2p": 23, "O 2p": 4, "H 1s": 1, "the rest": 5}, "shares_of_the_highest_filled_state_percent": {"C 2p": 59, "N 2p": 40, "the rest": 1}, "shares_of_the_lowest_empty_state_percent": {"C 2p": 68, "N 2p": 22, "O 2p": 4, "H 1s": 1, "the rest": 5}}, "structure": {"cell": {"a": 6.08, "b": 6.934, "c": 10.729, "alpha": 79.97, "beta": 76.6, "gamma": 67.52}, "sites": [["C", "2i", 0.0462, 0.2595, 0.454], ["C", "2i", 0.067, 0.2098, 0.5881], ["C", "2i", 0.0859, 0.3326, 0.2498], ["C", "2i", 0.1023, 0.1239, 0.8479], ["C", "2i", 0.1184, 0.8311, 0.1887], ["C", "2i", 0.1362, 0.7888, 0.318], ["C", "2i", 0.1509, 0.6607, 0.7056], ["C", "2i", 0.2004, 0.3607, 0.1233], ["C", "2i", 0.2892, 0.1633, 0.6254], ["C", "2i", 0.3051, 0.1202, 0.7548], ["H", "2i", 0.1168, 0.0953, 0.9486], ["H", "2i", 0.2788, 0.8228, 0.1164], ["H", "2i", 0.3086, 0.7486, 0.3468], ["H", "2i", 0.3356, 0.5574, 0.8534], ["H", "2i", 0.4468, 0.1611, 0.5526], ["H", "2i", 0.4768, 0.0824, 0.7841], ["H", "2i", 0.4875, 0.6515, 0.7089], ["O", "2i", 0.1757, 0.7075, 0.5766], ["N", "2i", 0.2035, 0.2834, 0.3544], ["N", "2i", 0.2984, 0.3821, 0.018], ["N", "2i", 0.3402, 0.6183, 0.7597]], "relaxed_in": "r²SCAN+rVV10", "starting_structure": "a measured one from the Crystallography Open Database"}, "ground_state": {"method": "r²SCAN+rVV10", "program": "our DFT code", "energy_above_hull_meV_per_atom": 252, "magnetic_order": "none"}, "notes_on_the_results": {"notes": ["What a shell has below the lowest energy that is counted, as in the 2s bands of N, O and F, is left out, so its count can be short. That limit may run through a band here, so the marks and centres of C 2p and H 1s may depend on it.", "The remaining notes are on the crystal's structure and ground state.", "Its volume ends 5% smaller than in the measured structure from which it began. The calculation leaves out thermal and zero-point expansion."]}, "run_times": {"this_property": ["Our DFT code, r²SCAN+rVV10 single point with density of states (42 atoms, 60 k-points, 540-point k-mesh for the density of states): 88 s on 16 vCPUs (AMD EPYC)."]}}